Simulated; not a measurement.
{"formula": "ScPO4", "space_group": "P6_3mc", "property": "Bader charges", "method": {"name": "r²SCAN, with Bader's analysis of the density", "program": "our DFT code", "known_error": "In our tests on over 100 crystals, our DFT code's and VASP's mean charges of an element differed by 0.01 e in the median, and by about 0.3 e at most, in perchlorates, where our DFT code's match a calculation with all the electrons."}, "notes": ["A Bader charge is not an oxidation state: in a salt it's usually smaller, and in an alloy it also counts how the atoms share the space.", "Our own script averages the atoms' charges, and gives any maximum of the density on a bond between two like atoms of a non-metal or metalloid to those atoms.", "The remaining notes are on the crystal's structure and ground state.", "The gap in r²SCAN is typically 20 to 30% too narrow, by our tests."], "values": {"mean_charges_e": {"Sc": 2.17, "P": 3.93, "O": -1.52}, "mean_basin_volumes_Å3": {"Sc": 10.3, "P": 2.7, "O": 19.7}}, "structure": {"cell": {"a": 5.696, "c": 9.265}, "sites": [["Sc", "2b", "1/3", "2/3", 0], ["P", "2b", "1/3", "2/3", 0.3759], ["O", "2b", "1/3", "2/3", 0.2108], ["O", "6c", 0.4796, 0.5204, 0.431]], "relaxed_in": "r²SCAN", "starting_structure": "a calculated one from the Open Quantum Materials Database"}, "ground_state": {"method": "r²SCAN", "program": "our DFT code", "energy_above_hull_meV_per_atom": 153, "magnetic_order": "none"}, "notes_on_the_results": {"notes": ["The basins leave out 30% of the cell, where the density is under 0.001 electrons per bohr³.", "The remaining notes are on the crystal's structure and ground state.", "The crystal lies 153 meV per atom above another structure of this formula, a measured one (COD 9001949) in space group I4_1/amd."]}, "run_times": {"this_property": ["Our DFT code, r²SCAN single point with Bader charges (12 atoms, 196 k-points): 25 s on 4 vCPUs (AMD EPYC)."]}}